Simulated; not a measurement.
{"formula": "NaTiO2", "space_group": "C2/m", "property": "Bader charges", "method": {"name": "r²SCAN+U (U = 1.4 eV on Ti), with Bader's analysis of the density", "program": "our DFT code", "known_error": "In our tests on over 100 crystals, our DFT code's and VASP's mean charges of an element differed by 0.01 e in the median, and by about 0.3 e at most, in perchlorates, where our DFT code's match a calculation with all the electrons."}, "notes": ["A Bader charge is not an oxidation state: in a salt it's usually smaller, and in an alloy it also counts how the atoms share the space.", "Our own script averages the atoms' charges, and gives any maximum of the density on a bond between two like atoms of a non-metal or metalloid to those atoms.", "The remaining notes are on the crystal's structure and ground state.", "r²SCAN+U can choose the wrong magnetic order, or give one to a crystal that really has none.", "A U can give moments to a compound with one d electron that really has none, as it does the metal SrVO₃, and VO₂, whose ions really pair.", "With a U, an order of the d orbitals can distort a crystal far more than it really does."], "values": {"mean_charges_e": {"Na": 0.86, "Ti": 2.0, "O": -1.43}, "mean_basin_volumes_Å3": {"Na": 7.7, "Ti": 8.4, "O": 14.0}}, "structure": {"cell": {"a": 5.327, "b": 3.124, "c": 5.58, "beta": 107.94}, "sites": [["Na", "2a", 0, 0, 0], ["Ti", "2d", 0, 0.5, 0.5], ["O", "4i", 0.2399, 0, 0.7001]], "relaxed_in": "r²SCAN+U (U = 1.4 eV on Ti)", "starting_structure": "a calculated one from the Materials Project"}, "ground_state": {"method": "r²SCAN+U", "program": "our DFT code", "energy_above_hull_meV_per_atom": 0, "magnetic_order": "antiferromagnetic"}, "notes_on_the_results": {"notes": ["The remaining notes are on the crystal's structure and ground state.", "The crystal's structure is within 0.1 Å of space group R-3m.", "The crystal's relaxation began in space group R-3m with 4 atoms in the primitive cell, and didn't keep that symmetry."]}, "run_times": {"this_property": ["Our DFT code, r²SCAN+U single point with Bader charges (16 atoms, 240 k-points, spin-polarised): 24 s on 16 vCPUs (AMD EPYC)."]}}